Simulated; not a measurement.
{"formula": "EuAgTiO4", "space_group": "Pbcm", "property": "Bader charges", "method": {"name": "r²SCAN, with Bader's analysis of the density", "program": "our DFT code", "known_error": "In our tests on over 100 crystals, our DFT code's and VASP's mean charges of an element differed by 0.01 e in the median, and by about 0.3 e at most, in perchlorates, where our DFT code's match a calculation with all the electrons."}, "notes": ["Sites are numbered by element in the order of the structure's list, and are given only where an element's atoms differ by 0.05 e or more.", "A Bader charge is not an oxidation state: in a salt it's usually smaller, and in an alloy it also counts how the atoms share the space.", "Our own script averages the atoms' charges, and gives any maximum of the density on a bond between two like atoms of a non-metal or metalloid to those atoms.", "Electrons between the atoms, as in an electride, count as an atom's unless the density has a maximum there.", "The remaining notes are on the crystal's structure and ground state.", "r²SCAN can make the volume of a compound of divalent Eu 5% too small. It also binds trivalent Eu too weakly, by about 0.6 eV for each Eu atom beyond its usual error, in our test against measurement.", "r²SCAN can choose the wrong magnetic order in a metal."], "caution": "The crystal's structure or ground state is in some doubt; see the notes after the results.", "values": {"mean_charges_e": {"Ag": 0.67, "Eu": 2.06, "Ti": 2.29, "O": -1.26}, "charges_of_unlike_sites_e": {"O1": -1.27, "O2": -1.26, "O3": -1.11, "O4": -1.38}, "mean_basin_volumes_Å3": {"Ag": 18.5, "Eu": 14.7, "Ti": 7.0, "O": 12.4}}, "structure": {"cell": {"a": 12.95, "b": 5.312, "c": 5.226}, "sites": [["Ag", "4d", 0.0774, -0.0051, 0.25], ["Eu", "4d", 0.3944, -0.0197, 0.25], ["Ti", "4d", 0.2361, 0.4917, 0.25], ["O", "4c", 0.2837, 0.25, 0], ["O", "4c", 0.7372, 0.25, 0], ["O", "4d", 0.1, 0.4618, 0.25], ["O", "4d", 0.4323, 0.5499, 0.25]], "relaxed_in": "r²SCAN", "starting_structure": "a measured one from the Crystallography Open Database"}, "ground_state": {"method": "r²SCAN", "program": "our DFT code", "energy_above_hull_meV_per_atom": 92, "magnetic_order": "ferromagnetic", "kind_of_order_is_decided_in_this_method": false}, "notes_on_the_results": {"notes": ["The remaining notes are on the crystal's structure and ground state.", "Started from a learned potential's guess instead, DFT relaxes the crystal into another form, with space group Pbcm and 13.61 Å³ per atom, which is 7 meV per atom lower, and which the energy above the hull doesn't count.", "Its Eu has a moment of about 6 μB, which marks it as trivalent, or nearly so. The real trivalent ion has no moment in its ground state, since its orbital moment, which is left out here, cancels its spin. r²SCAN also puts its one empty majority-spin 4f level at or just above the Fermi level, which closes any real gap or makes it far too narrow.", "The magnetic order is undecided, since the lowest states are too close to rank with confidence.", "r²SCAN puts europium's filled 4f states too high, which often closes a gap, and then makes its magnetic order unreliable. In that functional the crystal's electrons nearly fill whole bands, so the real one may well be a semiconductor."]}, "run_times": {"this_property": ["Our DFT code, r²SCAN single point with Bader charges (28 atoms, 240 k-points, spin-polarised): 2.6 min on 16 vCPUs (AMD EPYC)."]}}